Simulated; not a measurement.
{"formula": "CeRu3Si2", "space_group": "P6/mmm", "property": "magnetic moments under pressure", "method": {"name": "r²SCAN, from cells of slightly less and more volume with the shape and atoms relaxed, at 0 K", "program": "dft", "known_error": "In our tests of r²SCAN on three strongly magnetic metals, the net moment's fall with pressure was within 12% of the measured one in two of them, but three times too small in YFe₂, and in 29 crystals whose d ln m/d ln V was 1 or more, another meta-GGA found no magnetic order in half, and typically differed by a factor of two in the rest."}, "notes": ["The remaining notes are on the crystal's structure and ground state.", "r²SCAN leaves the 4f electron of trivalent Ce at the Fermi level, which can make an insulator a metal. A partly filled 4f shell has several states in r²SCAN, and a calculation can end in one that is up to 0.1 eV per atom above the lowest.", "r²SCAN can give a metal moments that are too large, or that the real one lacks, and can choose the wrong order."], "caution": "Some of these results are doubtful; see the notes after them.", "structure": {"cell": {"a": 5.696, "c": 3.469}, "sites": [["Ce", "1a", 0, 0, 0], ["Ru", "3g", 0.5, 0, 0.5], ["Si", "2c", "1/3", "2/3", 0]], "relaxed_in": "r²SCAN", "starting_structure": "a calculated one from the Materials Project"}, "values": {"log_moment_slope_with_log_volume": null, "hydrostatic_bulk_modulus_GPa": 181}, "ground_state": {"method": "r²SCAN", "program": "dft", "energy_above_hull_meV_per_atom": 93, "magnetic_order": "ferromagnetic", "kind_of_order_is_decided_in_this_method": false}, "notes_on_the_results": {"notes": ["With 2% less and more volume (steps of 0.02 in ln V), and the shape and atoms relaxed, in the same magnetic order, the pressure changes by +3.78 and −3.47 GPa, which is a bulk modulus of 181 GPa. Each 1% of volume changes a by 0.49% and c by 0.02%.", "The integral of the spin density's size, which is 0.17 μB per atom, changes by −9.16% when squeezed and by +8.03% when stretched, but some spins turn over, so no slope is given.", "The remaining notes are on the crystal's structure and ground state.", "The magnetic order is undecided, since the lowest states are too close to rank with confidence."]}, "run_times": {"this_property": ["r²SCAN relaxation in a fixed cell, 7 runs (6 atoms, 1,134 k-points, spin-polarised, 1 step): 30 to 55 s each on 16 vCPUs (AMD EPYC), summing to 4.8 min."]}}